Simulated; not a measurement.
{"formula": "Pd6In2As", "space_group": "P-62m", "property": "orbital make-up of the electronic states", "method": {"name": "r²SCAN, with Löwdin's projections of the states", "program": "our DFT code", "known_error": "In our tests on 61 crystals, our DFT code and VASP agreed within 0.05 eV on a centre and 1 point on a share nine times in ten, but another choice of orbitals often changes a share by 10 to 60% of itself, and typically moves a centre by 0.1 eV, or by 0.3 for an early metal's d and 0.7 for a metal's p."}, "notes": ["Our DFT code projects the states on free atoms' orbitals, made orthogonal by Löwdin's method, and our own script averages over energy, so counts and shares are approximate.", "A shell's centre is the mean energy of the middle 80% of its filled states, over all its element's atoms, and its marks are the means around their 10% and 90% points. Its count includes its share of the bonds, so a formally empty shell has one too.", "Energies are from the Fermi level, and states are counted down to −12 eV, or −17 for In 5s, In 5p, As 4s and As 4p. A shell may have gaps between its marks, so its centre is a mean and needn't be a level. Weight in a distant band can pull a mark far out, and the centre too.", "Densities of states are of both spins, and are converged to about 5%, except beside narrow peaks and in dips. Those at the Fermi level are averaged over about 0.1 eV, so beside a steep edge they take in its tail.", "The rest of the states lies in shells that aren't named, such as most elements' outer s, or in no orbital, as between the atoms. Most metals' empty p shells aren't projected on, so their neighbours' counts and shares take in part of that weight.", "These states are calculated without spin–orbit coupling, which would split In 5p."], "values": {"filled_shells": {"Pd 4d": {"electrons_per_atom": 9.3, "centre_eV": -2.79, "lower_mark_eV": -4.7, "upper_mark_eV": -1.4}, "In 5s": {"electrons_per_atom": 1.1, "centre_eV": -6.11, "lower_mark_eV": -7.9, "upper_mark_eV": -1.6}, "In 5p": {"electrons_per_atom": 2.0, "centre_eV": -3.22, "lower_mark_eV": -6.1, "upper_mark_eV": -0.6}, "As 4s": {"electrons_per_atom": 1.6, "centre_eV": -12.05, "lower_mark_eV": -13.1, "upper_mark_eV": -3.6}, "As 4p": {"electrons_per_atom": 3.4, "centre_eV": -4.94, "lower_mark_eV": -6.6, "upper_mark_eV": -0.8}}, "states_at_the_fermi_level_per_eV_per_atom": 0.34, "mean_states_per_eV_per_atom_in_ranges_from_the_fermi_level": {"−1.5 to 0 eV": 0.69, "−0.3 to 0 eV": 0.38, "0 to 0.3 eV": 0.26, "0 to 1.5 eV": 0.23}, "shares_at_the_fermi_level_percent": {"Pd 4d": 44, "In 5p": 22, "As 4p": 15, "In 5s": 7, "As 4s": 2, "the rest": 10}, "states_at_the_fermi_level_per_eV_per_atom_of_its_element": {"Pd 4d": 0.22, "In 5s": 0.1, "In 5p": 0.33, "As 4s": 0.067, "As 4p": 0.45}}, "structure": {"cell": {"a": 7.076, "c": 3.419}, "sites": [["Pd", "3f", 0.254, 0, 0], ["Pd", "3g", 0.6129, 0, 0.5], ["In", "2c", "1/3", "2/3", 0], ["As", "1b", 0, 0, 0.5]], "relaxed_in": "r²SCAN", "starting_structure": "a calculated one from the Alexandria database"}, "ground_state": {"method": "r²SCAN", "program": "our DFT code", "energy_above_hull_meV_per_atom": 45, "magnetic_order": "none"}, "notes_on_the_results": {"notes": ["Within 1.5 eV of the Fermi level the density of states, per eV and atom and averaged over about 0.1 eV, is highest (1.62) at −1.40 eV. Within 1.5 eV of the Fermi level it is lowest (0.15) at +0.85 eV."]}, "run_times": {"this_property": ["Our DFT code, r²SCAN single point with density of states (9 atoms, 360 k-points, 2,299-point k-mesh for the density of states): 26 s on 16 vCPUs (AMD EPYC)."]}}